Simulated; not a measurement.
{"formula": "LaAu4Al8Si", "space_group": "I4/mmm", "property": "electric field gradients and quadrupole couplings", "method": {"name": "r²SCAN", "program": "dft", "known_error": "These runs use's own PAW data, which differ from the ground state's."}, "notes": ["The gradients are for atoms at rest. Vzz is the tensor's principal value of largest size. A coupling is the size of eQVzz/h, for the isotope's tabulated quadrupole moment Q (Stone, IAEA, INDC(NDS)-0833, 2021). A site's number counts its element's sites in the structure's order.", "Spin–orbit coupling is left out, which can move the gradients at and beside Au. In our tests it moved some heavy elements' by next to nothing, and Bi's in Bi₂Se₃ by over half."], "caution": "Some of these results are doubtful; see the notes after them.", "values": {"sites": {"La": {"Vzz_1e21_V_per_m2": 11.0, "asymmetry": 0.0, "isotope": "139La", "quadrupole_coupling_size_MHz": 54.9, "highest_NQR_line_MHz": 11.8}, "Au1": {"Vzz_1e21_V_per_m2": -4.49, "asymmetry": 0.0, "Vzz_axis": "along c", "isotope": "197Au", "quadrupole_coupling_size_MHz": 59.4, "highest_NQR_line_MHz": 29.7}, "Au2": {"Vzz_1e21_V_per_m2": -5.47, "asymmetry": 0.0, "Vzz_axis": "along c", "isotope": "197Au", "quadrupole_coupling_size_MHz": 72.3, "highest_NQR_line_MHz": 36.2}, "Au3": {"Vzz_1e21_V_per_m2": -3.02, "asymmetry": 0.0, "Vzz_axis": "along c (towards a neighbouring Si)", "isotope": "197Au", "quadrupole_coupling_size_MHz": 40.0, "highest_NQR_line_MHz": 20.0}, "Au4": {"Vzz_1e21_V_per_m2": 7.86, "asymmetry": 0.12, "Vzz_axis": "along c", "isotope": "197Au", "quadrupole_coupling_size_MHz": 104, "highest_NQR_line_MHz": 52.1}, "Al1": {"Vzz_1e21_V_per_m2": 1.58, "asymmetry": 0.28, "isotope": "27Al", "quadrupole_coupling_size_MHz": 5.59, "highest_NQR_line_MHz": 1.65}, "Al2": {"Vzz_1e21_V_per_m2": -0.24, "asymmetry": 0.0, "isotope": "27Al", "quadrupole_coupling_size_MHz": 0.834, "highest_NQR_line_MHz": 0.25}, "Si": {"Vzz_1e21_V_per_m2": -0.64, "asymmetry": 0.0}}}, "structure": {"cell": {"a": 6.064, "c": 28.498}, "sites": [["La", "4d", 0, 0.5, 0.25], ["Au", "2a", 0, 0, 0], ["Au", "2b", 0, 0, 0.5], ["Au", "4e", 0, 0, 0.2059], ["Au", "8g", 0, 0.5, 0.1046], ["Al", "16m", 0.2495, 0.2495, 0.3447], ["Al", "16m", 0.2495, 0.2495, 0.4477], ["Si", "4e", 0, 0, 0.2931]], "relaxed_in": "r²SCAN", "starting_structure": "a guess, made by putting other elements into another crystal's structure, and relaxing or resizing it with learned potentials"}, "ground_state": {"method": "r²SCAN", "program": "dft", "energy_above_hull_meV_per_atom": 0, "magnetic_order": "none"}, "notes_on_the_results": {"notes": ["At Au1, a coarser mesh of k-points changes the gradient by 7%.", "At Au2, a coarser mesh of k-points changes the gradient by 11%.", "At Au3, a coarser mesh of k-points changes the gradient by 23%.", "At Au4, a coarser mesh of k-points changes the gradient by 19%.", "By Löwdin's projections in the DFT code, Au1's d orbitals hold 9.49 electrons, and dxy + dx²−y² − (dxz + dyz)/2 − dz² is 0.00, with z along the axis of Vzz; Au2's d orbitals hold 9.48 electrons, and dxy + dx²−y² − (dxz + dyz)/2 − dz² is 0.00, with z along the axis of Vzz; Au4's d orbitals hold 9.49 electrons, and dxy + dx²−y² − (dxz + dyz)/2 − dz² is −0.01, with z along the axis of Vzz. These counts move charge from anions to cations, so they compare only between sites with like neighbours, and to about 0.03 electron. A positive imbalance makes Vzz more positive, but uneven p orbitals, which aren't counted, often outweigh it.", "The gradient at Au1, Au2, Au3 and Au4 is less sure than the known error says. Those of linear gold(I) were 11 to 38% too small, and those of square-planar gold(III) up to 1.9 mm/s off, most of all where the measured one is near zero.", "At La, Al1, Al2 and Si, a coarser mesh of k-points may change the gradient by up to a quarter, or by 0.04 × 10²¹ V/m² where it is small."]}, "run_times": {"this_property": ["r²SCAN single point with electric field gradients (28 atoms, 243 k-points): 98 s on 4 vCPUs (Intel Xeon).", "r²SCAN single point with electric field gradients on a coarser k-mesh as a check (28 atoms, 100 k-points): 2.4 min on 4 vCPUs (Intel Xeon).", "r²SCAN single point (28 atoms, 243 k-points): 11 s on 16 vCPUs (AMD EPYC).", "Together these used 19 vCPU-minutes."]}}